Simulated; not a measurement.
{"formula": "Eu", "space_group": "P6_3/mmc", "property": "Bader charges", "method": {"name": "r²SCAN, with Bader's analysis of the density", "program": "our DFT code", "known_error": "In our tests on over 100 crystals, our DFT code's and VASP's mean charges of an element differed by 0.01 e in the median, and by about 0.3 e at most, in perchlorates, where our DFT code's match a calculation with all the electrons."}, "notes": ["A Bader charge is not an oxidation state: in a salt it's usually smaller, and in an alloy it also counts how the atoms share the space.", "Our own script averages the atoms' charges, and gives any maximum of the density on a bond between two like atoms of a non-metal or metalloid to those atoms.", "Electrons between the atoms, as in an electride, count as an atom's unless the density has a maximum there.", "The remaining notes are on the crystal's structure and ground state.", "r²SCAN puts Eu's filled 4f levels too high, which narrows the gap of a compound of divalent Eu or closes it, and its volume can be 5% too small.", "r²SCAN can choose the wrong magnetic order in a metal."], "caution": "The crystal's structure or ground state is in some doubt; see the notes after the results.", "values": {"mean_charges_e": {"Eu": 0.03}, "mean_basin_volumes_Å3": {"Eu": 42.3}, "electrons_outside_the_atoms_per_formula_unit": 0.03}, "structure": {"cell": {"a": 3.943, "c": 6.345}, "sites": [["Eu", "2c", "1/3", "2/3", 0.25]], "relaxed_in": "r²SCAN", "starting_structure": "a calculated one from the Materials Project"}, "ground_state": {"method": "r²SCAN", "program": "our DFT code", "energy_above_hull_meV_per_atom": 7, "magnetic_order": "antiferromagnetic"}, "notes_on_the_results": {"notes": ["The density has maxima away from the nuclei, whose 0.03 electrons per formula unit belong to no atom.", "The remaining notes are on the crystal's structure and ground state.", "The crystal's relaxation began in space group Cmcm with 2 atoms in the primitive cell, and ended within 0.03 Å of the higher symmetry of space group P6_3/mmc.", "In its magnetic order, a distortion shifts atoms by up to 0.08 Å, which is averaged out in the structure that is given.", "r²SCAN puts another form of this element lower, and its energy above the hull is measured from that."]}, "run_times": {"this_property": ["Our DFT code, r²SCAN single point with Bader charges (4 atoms, 1,296 k-points, spin-polarised): 59 s on 16 vCPUs (AMD EPYC)."]}}